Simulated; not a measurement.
{"formula": "NdTb3S6", "space_group": "P2_1/m", "property": "orbital make-up of the electronic states", "method": {"name": "r²SCAN, with Löwdin's projections of the states", "program": "our DFT code", "known_error": "In our tests on 61 crystals, our DFT code and VASP agreed within 0.05 eV on a centre and 1 point on a share nine times in ten, but another choice of orbitals often changes a share by 10 to 60% of itself, and typically moves a centre by 0.1 eV, or by 0.3 for an early metal's d and 0.7 for a metal's p."}, "notes": ["Our DFT code projects the states on free atoms' orbitals, made orthogonal by Löwdin's method, and our own script averages over energy, so counts and shares are approximate.", "A shell's centre is the mean energy of the middle 80% of its filled states, over all its element's atoms, and its marks are the means around their 10% and 90% points. Its count includes its share of the bonds, so a formally empty shell has one too.", "Energies are from the valence-band top, and states are counted down to −17 eV. A shell may have gaps between its marks, so its centre is a mean and needn't be a level. Weight in a distant band can pull a mark far out, and the centre too.", "The shares of the highest filled and the lowest empty state are means over any states that are degenerate with them. Those within 0.3 eV can differ, since a flatter band nearby can outweigh that state.", "The rest of the states lies in shells that aren't named, such as most elements' outer s, or in no orbital, as between the atoms. Most metals' empty p shells aren't projected on, so their neighbours' counts and shares take in part of that weight.", "The d shells of Nd and Tb are wide enough to take in part of the neighbours' states, so their weight in the filled states can be too high.", "The remaining notes are on the crystal's structure and ground state.", "Nd and Tb are calculated as trivalent, with their 4f electrons held in the core, so those moments and levels are left out. Their PAW files are pslibrary's, regenerated with an added f projector that was set by agreement with VASP.", "The gap in r²SCAN is typically 20 to 30% too narrow, by our tests."], "values": {"filled_shells": {"Nd 5d": {"electrons_per_atom": 1.8, "centre_eV": null, "lower_mark_eV": null, "upper_mark_eV": -1.1}, "Tb 5d": {"electrons_per_atom": 1.8, "centre_eV": null, "lower_mark_eV": null, "upper_mark_eV": -1.2}, "S 3p": {"electrons_per_atom": 4.7, "centre_eV": -2.13, "lower_mark_eV": -3.5, "upper_mark_eV": -0.9}}, "shares_within_0.3_eV_of_the_valence_band_top_percent": {"S 3p": 93, "Tb 5d": 3, "Nd 5d": 1, "the rest": 3}, "shares_within_0.3_eV_of_the_conduction_band_bottom_percent": {"Tb 5d": 42, "Nd 5d": 40, "S 3p": 12, "the rest": 6}, "shares_of_the_highest_filled_state_percent": {"S 3p": 97, "the rest": 3}, "shares_of_the_lowest_empty_state_percent": {"Tb 5d": 42, "Nd 5d": 38, "S 3p": 13, "the rest": 6}}, "structure": {"cell": {"a": 11.104, "b": 4, "c": 11.389, "beta": 108.65}, "sites": [["Nd", "2e", 0.048, 0.25, 0.1934], ["Tb", "2e", 0.1615, 0.25, 0.5859], ["Tb", "2e", 0.4388, 0.25, 0.332], ["Tb", "2e", 0.6808, 0.25, 0.0028], ["S", "2e", 0.1162, 0.25, 0.9628], ["S", "2e", 0.3961, 0.25, 0.56], ["S", "2e", 0.4777, 0.25, 0.1116], ["S", "2e", 0.7379, 0.25, 0.7735], ["S", "2e", 0.8052, 0.25, 0.2513], ["S", "2e", 0.9179, 0.25, 0.5953]], "relaxed_in": "r²SCAN", "starting_structure": "a calculated one from the Alexandria database"}, "ground_state": {"method": "r²SCAN", "program": "our DFT code", "energy_above_hull_meV_per_atom": 0, "magnetic_order_without_4f_moments": "none"}, "notes_on_the_results": {"notes": ["Part of Nd 5d lies far down, among the s bands, which pull its lower mark down to −10.8 eV, and can pull its centre too, which comes out at −3.21 eV, so neither is given as a value.", "Part of Tb 5d lies far down, among the s bands, which pull its lower mark down to −11.8 eV, and can pull its centre too, which comes out at −3.51 eV, so neither is given as a value."]}, "run_times": {"this_property": ["Our DFT code, r²SCAN single point with density of states (20 atoms, 54 k-points, 504-point k-mesh for the density of states): 83 s on 16 vCPUs (Intel Xeon)."]}}